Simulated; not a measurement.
{"formula": "Pb2DyUS6", "space_group": "R3", "property": "refractive index and optical absorption", "method": {"name": "r²SCAN+rVV10 by independent particles, moved to HSE06's gap, without excitons, local fields, phonons or spin–orbit coupling", "program": "our DFT code", "known_error": "We have no test on magnets or with 4f electrons held in the core, and in our tests on 54 other crystals with direct gaps over 1.2 eV, it missed the refractive index measured below the gap by 3% on average."}, "notes": ["Spin–orbit coupling, which is left out, splits a partly filled f shell, and may change the gap and this spectrum markedly.", "The onsets share the error of HSE06's gap. We have no test on such magnets, and in our tests on four magnetic dioxides of actinides HSE06 missed the measured gap by 0.3 eV on average.", "The remaining notes are on the crystal's structure and ground state.", "Dy is calculated as trivalent, with its 4f electrons held in the core, so their moment and levels are left out. Its PAW file is pslibrary's, regenerated with an added f projector that was set by agreement with VASP.", "A partly filled 5f shell has several states in r²SCAN, and a calculation can end in one that is up to 0.1 eV per atom above the lowest, with another gap and another ranking of the magnetic orders.", "The ground state's moments on uranium are the spins alone, without the orbital moments that spin–orbit coupling brings. The real moments on uranium, and their order, may be quite different, or they may vanish.", "r²SCAN puts the filled 5f levels of uranium too high and the empty ones too low, so the real gap may be much wider than r²SCAN's.", "With spin–orbit coupling a gap in r²SCAN+rVV10 is usually too narrow, so it needn't be nearer the real one than the gap without.", "The ground state's values with spin–orbit coupling are our DFT code's without it, plus the changes that VASP finds in r²SCAN, since our DFT code can't add it with our PAW files that hold 4f electrons in the core.", "r²SCAN+rVV10 can choose the wrong magnetic order, or give one to a crystal that really has none."], "caution": "The crystal's structure or ground state is in some doubt; see the notes after the results.", "values": {"refractive_index_at_long_wavelengths": 2.7, "electronic_permittivity": 7.26, "refractive_index_at_589_nm": 2.98, "refractive_index_at_589_nm_by_polarisation": {"across c": 3.02, "along c": 2.88}, "birefringence_at_long_wavelengths": 0.095, "birefringence_at_589_nm": 0.138, "abbe_number": null, "onset_of_direct_absorption_at_1_per_μm_eV": 2.48, "onset_above_band_gap_eV": 0.3, "onset_of_direct_absorption_at_10_per_μm_eV": 2.67, "direct_absorption_at_589_nm_per_μm": 0, "efficiency_of_an_ideal_solar_cell_0.5_μm_thick_by_direct_absorption_percent": 11.6}, "structure": {"cell": {"a": 7.149, "c": 17.965}, "sites": [["Pb", "3a", 0, 0, 0], ["Pb", "3a", 0, 0, 0.4967], ["Dy", "3a", 0, 0, 0.2092], ["U", "3a", 0, 0, 0.7062], ["S", "9b", 0.0669, 0.3396, 0.7816], ["S", "9b", 0.0692, 0.7129, 0.283]], "relaxed_in": "r²SCAN+rVV10", "starting_structure": "a calculated one from the Alexandria database"}, "ground_state": {"method": "r²SCAN+rVV10", "program": "our DFT code", "energy_above_hull_meV_per_atom": 48, "magnetic_order_without_4f_moments": "antiferromagnetic"}, "notes_on_the_results": {"notes": ["Every transition is moved up by 0.94 eV, which makes the least direct gap 2.35 eV, as in HSE06. The band gap in HSE06 is 2.18 eV, and without phonons nothing is absorbed between the two.", "The transition across r²SCAN+rVV10's least direct gap is forbidden or nearly so: its Kane energy 2|p|²/m is under 0.01 eV. The first transition at that point whose mean Kane energy is 1 eV or more lies 2.40 eV higher.", "Some polarisation reaches 1 per μm at 2.43 eV, and at 2.61 eV all of them do, a spread of 0.18 eV. By axis, it is first reached at 2.43 eV across c and 2.61 eV along c. In between, the strongest absorption falls back to 1.3 per μm, at 2.54 eV.", "Up to 9 eV, the mean ε₂, smoothed by 0.1 eV, has a peak of 14 at 5.4 eV.", "The mean index rises by 0.4268 from 656 to 486 nm, for an Abbe number of 4.6, which doesn't count, since the crystal absorbs at or near those wavelengths.", "Sunlight (AM1.5G) offers 11.0 mA/cm² above the band gap of 2.18 eV, of which a film 500 nm thick on a mirror, with no reflection at its front, absorbs 6.8 by direct transitions. With only the radiative loss of a perfect absorber with that gap, a film's efficiency would be 11.6%.", "In a magnet one shift for all transitions is crude, and those within an ion's own shell, which colour many such crystals, are missing. With Pb and uranium, spin–orbit coupling could lower the edge by anything from almost nothing to about 1.2 eV, and no value from this spectrum is corrected for that. If p, d or f levels of Pb and uranium form a band edge, spin–orbit coupling mixes them, which can brighten a weak or forbidden transition, though not one that parity forbids, and can shrink the spread between polarisations. The 4f electrons of Dy are held in the core, so every transition from or to them is missing, and the real crystal can absorb light below these onsets. r²SCAN+rVV10 misplaces the f levels of uranium, so the transitions from or to them are unreliable.", "The remaining notes are on the crystal's structure and ground state.", "The spins lie 7.1 Å or more apart and hardly couple, so they would be paramagnetic at all but the lowest temperatures.", "The ground state's band edges weren't searched for again with spin–orbit coupling, so its gap with that may be too wide."]}, "run_times": {"this_property": ["Our DFT code, HSE06 single point with band energies (20 atoms, 16 k-points, bands at 2 k-points, spin-polarised): 6.6 min on 16 vCPUs (Intel Xeon).", "Our DFT code, HSE06 single point with band energies (20 atoms, 16 k-points, bands at 2 k-points, spin-polarised): 3.0 min on 32 vCPUs (Intel Xeon).", "Our DFT code, PBEsol+U single point, 2 runs (20 atoms, 4 k-points, spin-polarised): 15 to 20 s each on 4 vCPUs (Intel Xeon).", "Our DFT code, PBEsol+U search for the lowest filling of the orbitals (20 atoms, 4 k-points, spin-polarised, light settings): 16 s on 4 vCPUs (Intel Xeon).", "Our DFT code, r²SCAN+rVV10 single point with independent-particle optics, 2 runs (20 atoms, 81 k-points, spin-polarised): 98 s (1 k-point for the optics, 65 empty bands) and 24 min (130 empty bands, k·p interpolation between the k-points) on 16 vCPUs (Intel Xeon).", "Together these used 10 vCPU-hours."]}}